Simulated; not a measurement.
{"formula": "GeSe2", "space_group": "I-42d", "property": "a dopant's or impurity's charge states, levels and formation energy", "of": {"defect": "interstitial N"}, "series": ["Guests between the atoms in GeSe2 (I-42d)", "N between the atoms in different crystals"], "results": {"r²SCAN+rVV10": {"method": {"name": "r²SCAN+rVV10 supercell at one k-point, searched from several starting structures in PBEsol, corrected for its size, and set against HSE06's band edges, with the energies of the states that are stable or nearly so from a larger supercell of 96 atoms", "program": "VASP 6.6.1 for the supercells and the alignment of the band edges, and our DFT code for the host's permittivities, gap in HSE06 and competing phases, with our own scripts for the search, the relaxations and the size correction", "known_error": "As it's run here, against 10 measured levels of interstitials (all in Si or Ge), this method was 0.08 eV off on average, or 7% of the gap (18% at worst), where guessing mid-gap is 27% off. Any that it didn't find in the gap (2) count as at its edge. That passed our mark. The tests of the method as it's run here weren't blind: the calculation, and our rules for which values count, were refined after results on those cases had been seen, though nothing was fitted to them. Formation energies were checked only for 8 interstitial 3d metals in Si, and were 0.43 eV (16%) from measured ones on average, and mostly too low.", "formation_energies": "They are VASP's, all raised by 0.10 eV, which is our DFT code's difference from it on single points at a charge of 0, each with its own elements. That is because VASP's PAW files here are lighter."}, "values": {"host_band_gap_in_HSE06_eV": 2.38, "stable_charges": [1, 0, -1], "further_charges_may_be_stable": true, "transition_levels": [{"charges": "+1/0", "above_valence_band_eV": 0.84, "below_conduction_band_eV": 1.54}, {"charges": "0/-1", "above_valence_band_eV": 1.35, "below_conduction_band_eV": 1.03}], "formation_energy_with_fermi_level_at_valence_band_top_eV": {"+3": 3.13, "+2": 2.6, "+1": 2.44, "0": 3.28, "-1": 4.62}, "formation_energy_with_fermi_level_in_mid_gap_eV": 3.28, "growth_for_these_energies": {"favours_the_defect": "most", "chemical_potentials_from_elements_at_0_K_eV": {"N": -1.03}, "in_equilibrium_with": ["N₂ gas at 1000 K and 1 bar"]}, "unpaired_electrons": {"+1": 0, "0": 1, "-1": 0}, "capture_of_a_carrier": {"charge_before": -1, "captures": "hole", "zero_phonon_line_eV": 1.35, "relaxation_energy_eV": 0.8, "mean_phonon_energy_meV": 21, "huang_rhys_factor": 37.8, "classical_barrier_to_nonradiative_capture_eV": 0.09, "emission_peak_if_radiative_eV": 0.55, "emission_width_at_300_K_eV": 0.49}}, "bader_charges": {"method": "Bader's partition of r²SCAN+rVV10's density in our DFT code, on VASP's structures and spins, in units of e. They are usually much smaller than formal charges.", "by_the_cell's_charge": {"+1": {"guest": -1.32, "nearest_neighbours": [{"element": "Ge", "count": 2, "mean_charge": 1.25, "in_the_perfect_crystal": 1.01}, {"element": "Se", "count": 1, "mean_charge": 0.51, "in_the_perfect_crystal": -0.5}]}, "0": {"guest": -1.35, "nearest_neighbours": [{"element": "Ge", "count": 2, "mean_charge": 1.27, "in_the_perfect_crystal": 1.01}, {"element": "Se", "count": 1, "mean_charge": 0.31, "in_the_perfect_crystal": -0.5}]}, "−1": {"guest": -1.36, "nearest_neighbours": [{"element": "Ge", "count": 2, "mean_charge": 1.27, "in_the_perfect_crystal": 1.01}, {"element": "Se", "count": 1, "mean_charge": 0.02, "in_the_perfect_crystal": -0.5}]}, "−3": {"guest": -1.37, "nearest_neighbours": [{"element": "Ge", "count": 2, "mean_charge": 1.25, "in_the_perfect_crystal": 1.01}, {"element": "Se", "count": 1, "mean_charge": -0.04, "in_the_perfect_crystal": -0.5}]}}}, "second_code": {"method": "Our DFT code repeated the stable states in r²SCAN+rVV10 as single points on VASP's structures and spins, with its own PAW files and its own energies of the elements. It then searched each for a lower electronic state, with the spin free and the atoms held. The structures, the band edges, any change in a larger supercell and any hydrogen-like estimate are taken from the first calculation, so those aren't checked.", "levels_above_valence_band": {"(+1/0)": {"VASP_eV": 0.84, "dft_eV": 0.84, "difference_as_percent_of_the_gap": 0.0}, "(0/−1)": {"VASP_eV": 1.35, "dft_eV": 1.33, "difference_as_percent_of_the_gap": -0.8}}, "formation_energy_from_the_elements_in_mid_gap": {"VASP_eV": 2.15, "dft_eV": 2.25, "difference_as_percent": 4.6}, "search_by_charge": {"+1": "It found no state more than 0.05 eV lower.", "0": "It found no state more than 0.05 eV lower.", "−1": "It found no state more than 0.05 eV lower.", "−3": "It found no state more than 0.05 eV lower."}}, "g0w0": {"method": "Our DFT code ran G₀W₀ from r²SCAN, without spin–orbit coupling, on the host's own cell, with a k-mesh of 4×4×4, and on the defect's closed shells, with the supercell's 48 sites and one k-point. A closed shell's quasiparticle gives the level with the atoms held, and our own code corrects that for the cell's size, taking its charge as a point. VASP's energy of the relaxation that follows is added where an electron leaves, and subtracted where one arrives. A level that takes several electrons at once is the mean of its steps. These levels weren't converged in the cell's size or checked against measurements, and a d or f level can depend strongly on the functional from which G₀W₀ starts.", "host's_gap_eV": 2.7, "levels": {"(+1/0)": {"r²SCAN+rVV10's_level_as_percent_of_HSE06's_gap": 35, "G₀W₀'s_level_above_its_valence_band_eV": 1.0, "as_percent_of_its_gap": 37, "steps": [{"from_charge": 1, "to_charge": 0, "G₀W₀'s_level_with_the_atoms_held_eV": 1.6, "r²SCAN+rVV10's_relaxation_energy_eV": 0.65, "change_in_a_larger_supercell_eV": 0.04}]}, "(0/−1)": {"r²SCAN+rVV10's_level_as_percent_of_HSE06's_gap": 57, "G₀W₀'s_level_above_its_valence_band_eV": 1.56, "as_percent_of_its_gap": 58, "steps": [{"from_charge": -1, "to_charge": 0, "G₀W₀'s_level_with_the_atoms_held_eV": 0.86, "r²SCAN+rVV10's_relaxation_energy_eV": 0.8, "change_in_a_larger_supercell_eV": -0.1}]}}}}, "HSE06": {"method": {"name": "HSE06 supercell at one k-point, with the atoms relaxed from where r²SCAN+rVV10 left them after a search in PBEsol, and corrected for its size, with r²SCAN+rVV10's changes of energy in a larger supercell of 96 atoms", "program": "Our DFT code, after the semilocal runs in VASP 6.6.1, with our own scripts for the search, the relaxations and the size correction", "known_error": "As it's run here, against 9 measured levels of interstitials (all in Si or Ge), this method was 0.13 eV off on average, or 12% of the gap (28% at worst), where guessing mid-gap is 26% off. Any that it didn't find in the gap (2) count as at its edge. That missed our pass mark, since it lacked over a fifth of the levels. It gave no value for 1 more. The tests of the method as it's run here weren't blind: the calculation, and our rules for which values count, were refined after results on those cases had been seen, though nothing was fitted to them."}, "values": {"host_band_gap_eV": 2.44, "stable_charges": [1, 0, -1], "further_charges_may_be_stable": true, "transition_levels": [{"charges": "+1/0", "above_valence_band_eV": 0.91, "below_conduction_band_eV": 1.53}, {"charges": "0/-1", "above_valence_band_eV": 1.43, "below_conduction_band_eV": 1.02}], "capture_of_a_carrier": {"charge_before": -1, "captures": "hole", "zero_phonon_line_eV": 1.43, "relaxation_energy_eV": 0.89, "mean_phonon_energy_meV": 24, "huang_rhys_factor": null, "classical_barrier_to_nonradiative_capture_eV": 0.08, "emission_peak_if_radiative_eV": 0.53, "emission_width_at_300_K_eV": 0.52}}}, "DD-RSH-CAM": {"method": {"name": "DD-RSH-CAM supercell at one k-point, with the atoms relaxed from where r²SCAN+rVV10 left them after a search in PBEsol, and corrected for its size, with r²SCAN+rVV10's changes of energy in a larger supercell of 96 atoms", "program": "Our DFT code, after the semilocal runs in VASP 6.6.1, with our own scripts for the search, the relaxations and the size correction", "known_error": "As it's run here, against 9 measured levels of interstitials (all in Si or Ge), this method was 0.23 eV off on average, or 20% of the gap (54% at worst), and mostly too high, where guessing mid-gap is 26% off. Any that it didn't find in the gap (2) count as at its edge. That missed our pass mark, since it lacked over a fifth of the levels. It gave no value for 1 more. The tests of the method as it's run here weren't blind: the calculation, and our rules for which values count, were refined after results on those cases had been seen, though nothing was fitted to them."}, "values": {"host_band_gap_eV": 2.85, "stable_charges": null, "transition_levels": [{"charges": "+1/0", "above_valence_band_eV": 1.07, "below_conduction_band_eV": 1.78}, {"charges": "0/-1", "above_valence_band_eV": 1.65, "below_conduction_band_eV": 1.2}, {"charges": "-1/-2", "above_valence_band_eV": 2.72, "below_conduction_band_eV": 0.13}, {"charges": "-2/-3", "above_valence_band_eV": null, "below_conduction_band_eV": null}], "capture_of_a_carrier": {"charge_before": -1, "captures": "hole", "zero_phonon_line_eV": 1.65, "relaxation_energy_eV": 0.92, "mean_phonon_energy_meV": 26, "huang_rhys_factor": null, "classical_barrier_to_nonradiative_capture_eV": 0.14, "emission_peak_if_radiative_eV": 0.73, "emission_width_at_300_K_eV": 0.53}}}}, "agreement": "The functionals r²SCAN+rVV10 and HSE06 agree that this defect can turn positive (a donor level) or negative (an acceptor level), and that it is stable at a charge of +1, 0 and −1. A level counts here however deep it is, and needn't dope the crystal. Further charges may be stable in each. The defect has no settled list of charges in DD-RSH-CAM. Of the levels that can be compared, (+1/0) differs most: r²SCAN+rVV10, HSE06 and DD-RSH-CAM put it 35%, 37% and 38% of the way up their gaps, and differ by 3% of the gap. Levels that aren't settled in DD-RSH-CAM are left out of this comparison, and may differ more. These results aren't independent: the hybrids start from r²SCAN+rVV10's structures and spins, or from each other's, and try no other charge, and r²SCAN+rVV10 takes HSE06's band edges.", "formation_energy_from_the_elements_in_mid_gap": {"about": "The guest comes from its element at 0 K, and any atom that it replaces returns to its own, so no compound limits their chemical potentials. The Fermi level is in the middle of HSE06's gap, and each method has its own lowest charge there. The elements have r²SCAN's structures and magnetic orders in each method, but for weak moments and moves worth under 0.05 eV, and any change that r²SCAN found in a larger supercell is added in each. Unless it's noted otherwise, the r²SCAN and rev-vdW-DF2 values are VASP's, shifted by our DFT code's difference from it on single points in r²SCAN. The HSE06 value comes from the same code and supercells as its levels, with no dispersion forces. The rev-vdW-DF2 value comes from single points in VASP on r²SCAN's structures and spins, at each charge within 0.5 eV of the lowest in r²SCAN. HSE06's and rev-vdW-DF2's formation energies haven't been checked against measurements.", "r²SCAN+rVV10": {"program": "VASP, shifted towards our DFT code", "charge": 0, "energy_eV": 2.25}, "HSE06": {"program": "our DFT code", "charge": 0, "energy_eV": 2.55, "by_charge_with_fermi_level_at_valence_band_top_eV": {"+1": 1.64, "0": 2.55, "−1": 3.98}}, "rev-vdW-DF2": {"program": "VASP, shifted towards our DFT code", "charge": 0, "energy_eV": 2.12}, "agreement": {"on_the_sign": "they agree", "spread_eV": 0.43, "spread_as_percent_of_the_mean_size": 19}}, "explaining_quantities": {"about": "These are for the first supercell, and the charges that came out stable, except those whose energy is only an estimate. Each functional relaxes from the last one's structure, and stops once it's predicted to gain under 8 meV more (16 in r²SCAN, after its first step), so distances may be a few hundredths of an Å off its own minimum, or still the last one's. One k-point can split bonds that should be equal, by as much as 6% for a soft centre in a narrow gap, and so a splitting of that size doesn't show a real distortion. A guest's move off its site may be false too. Orbitals are Kohn–Sham ones at the supercell's one k-point, which misses the band edges, and count from that functional's own valence-band top with no correction for the cell's charge, so they aren't transition levels. The nearest atoms needn't all be bonded.", "host_band_edges_on_r²SCAN+rVV10's_structure_with_the_mean_potentials_aligned": {"r²SCAN+rVV10": {"valence_band_top_eV": 0.0, "conduction_band_bottom_eV": 1.8}, "HSE06": {"valence_band_top_eV": -0.28, "conduction_band_bottom_eV": 2.09}}, "host_static_permittivity_in_r²SCAN_principal_values": [9.4, 9.4, 10.5], "r²SCAN+rVV10": {"moments_and_shares": "within VASP's atomic spheres", "by_charge": {"+1": {"nearest_atoms_Å": {"Se": [1.81, 3.29], "Ge": [1.93, 1.94]}, "largest_move_of_a_host_atom_Å": 1.18, "the_cell's_moment_μB": 0, "highest_filled_orbital": {"eV": 0.0, "percent_on_the_guest": 5}, "lowest_empty_orbital": {"eV": 1.11, "percent_on_the_guest": 11}}, "0": {"nearest_atoms_Å": {"Se": [1.81, 3.31], "Ge": [1.91, 1.91]}, "largest_move_of_a_host_atom_Å": 1.09, "the_cell's_moment_μB": 1, "moment_on_the_guest_μB": 0.15, "highest_filled_orbital": {"eV": 0.45, "percent_on_the_guest": 2}, "lowest_empty_orbital": {"eV": 1.55, "percent_on_the_guest": 15}}, "-1": {"nearest_atoms_Å": {"Ge": [1.89, 1.89], "Se": [1.95, 3.36]}, "largest_move_of_a_host_atom_Å": 1.38, "the_cell's_moment_μB": 0, "highest_filled_orbital": {"eV": 0.42, "percent_on_the_guest": 14}, "lowest_empty_orbital": {"eV": 1.82, "percent_on_the_guest": 1}}, "-3": {"is_settled": false, "nearest_atoms_Å": {"Ge": [1.88, 1.89], "Se": [1.92, 3.22]}, "largest_move_of_a_host_atom_Å": 1.24, "the_cell's_moment_μB": 0, "highest_filled_orbital": {"eV": 1.02, "percent_on_the_guest": 1}, "lowest_empty_orbital": {"eV": 1.94, "percent_on_the_guest": 1}}}}, "HSE06": {"moments_and_shares": "Hirshfeld's and Voronoi's, in our DFT code", "by_charge": {"+1": {"nearest_atoms_Å": {"Se": [1.82, 3.26], "Ge": [1.9, 1.91]}, "largest_move_of_a_host_atom_Å": 1.21, "the_cell's_moment_μB": 0, "highest_filled_orbital": {"eV": -0.11, "percent_on_the_guest": 4}, "lowest_empty_orbital": {"eV": 2.07, "percent_on_the_guest": 8}}, "0": {"nearest_atoms_Å": {"Se": [1.8, 3.29], "Ge": [1.89, 1.9]}, "largest_move_of_a_host_atom_Å": 1.07, "the_cell's_moment_μB": 1, "moment_on_the_guest_μB": 0.18, "highest_filled_orbital": {"eV": 0.45, "percent_on_the_guest": 4}, "lowest_empty_orbital": {"eV": 2.18, "percent_on_the_guest": 14}}, "-1": {"nearest_atoms_Å": {"Ge": [1.87, 1.87], "Se": [1.93, 3.33]}, "largest_move_of_a_host_atom_Å": 1.37, "the_cell's_moment_μB": 0, "highest_filled_orbital": {"eV": 0.43, "percent_on_the_guest": 13}, "lowest_empty_orbital": {"eV": 2.5, "percent_on_the_guest": 1}}}}, "DD-RSH-CAM": {"moments_and_shares": "Hirshfeld's and Voronoi's, in our DFT code", "by_charge": {"+1": {"is_settled": false, "nearest_atoms_Å": {"Se": [1.81, 3.25], "Ge": [1.88, 1.9]}, "largest_move_of_a_host_atom_Å": 1.2, "the_cell's_moment_μB": 0, "highest_filled_orbital": {"eV": -0.09, "percent_on_the_guest": 4}, "lowest_empty_orbital": {"eV": 2.46, "percent_on_the_guest": 8}}, "0": {"is_settled": false, "nearest_atoms_Å": {"Se": [1.79, 3.28], "Ge": [1.87, 1.88]}, "largest_move_of_a_host_atom_Å": 1.05, "the_cell's_moment_μB": 1, "moment_on_the_guest_μB": 0.19, "highest_filled_orbital": {"eV": 0.5, "percent_on_the_guest": 4}, "lowest_empty_orbital": {"eV": 2.57, "percent_on_the_guest": 14}}, "-1": {"is_settled": false, "nearest_atoms_Å": {"Ge": [1.86, 1.86], "Se": [1.92, 3.33]}, "largest_move_of_a_host_atom_Å": 1.35, "the_cell's_moment_μB": 0, "highest_filled_orbital": {"eV": 0.46, "percent_on_the_guest": 12}, "lowest_empty_orbital": {"eV": 2.92, "percent_on_the_guest": 1}}, "-2": {"is_settled": false, "nearest_atoms_Å": {"Ge": [1.85, 1.86], "Se": [1.92, 3.31]}, "largest_move_of_a_host_atom_Å": 1.31, "the_cell's_moment_μB": 1, "moment_on_the_guest_μB": 0.01, "highest_filled_orbital": {"eV": 1.67, "percent_on_the_guest": 1}, "lowest_empty_orbital": {"eV": 2.68, "percent_on_the_guest": 1}}, "-3": {"is_settled": false, "nearest_atoms_Å": {"Ge": [1.84, 1.85], "Se": [1.91, 3.24]}, "largest_move_of_a_host_atom_Å": 1.28, "the_cell's_moment_μB": 0, "highest_filled_orbital": {"eV": 1.52, "percent_on_the_guest": 1}, "lowest_empty_orbital": {"eV": 3.12, "percent_on_the_guest": 1}}}}}, "structure": {"host": {"relaxed_in": "r²SCAN+rVV10", "relaxed_by": "our DFT code", "cell": {"a": 5.793, "c": 9.642}, "sites": [["Ge", "4a", 0, 0, 0], ["Se", "8d", 0.2477, 0.25, 0.125]], "starting_structure": "a calculated one from the Materials Project"}, "defect_in_r²SCAN+rVV10": {"supercell_vectors_Å": [[-11.586, 0.0, 0.0], [0.0, -11.586, 0.0], [-5.793, -5.793, 9.642]], "the_16_nearest_atoms_from_the_guest_by_charge_Å": {"+1": [["Se", 1.81, 0.09, -0.07], ["Ge", -0.91, 1.37, 1.02], ["Ge", -0.86, -1.38, -1.06], ["Se", -2.3, -0.01, 2.36], ["Se", -2.27, -0.04, -2.44], ["Se", 0.59, 2.8, 2.16], ["Se", 0.68, -2.78, -2.2], ["Se", -2.32, 2.85, -0.16], ["Se", -2.32, -2.91, 0.03], ["Se", 0.62, -2.92, 2.35], ["Se", 0.63, 2.91, -2.44], ["Se", 3.38, -0.06, 2.19], ["Ge", 1.99, 1.45, 3.52], ["Se", 3.6, 0.01, -2.5], ["Ge", 2.04, -1.45, -3.61], ["Ge", -0.86, 4.35, -1.28]], "0": [["Se", 1.79, 0.16, -0.25], ["Ge", -0.83, 1.3, 1.12], ["Ge", -0.83, -1.31, -1.12], ["Se", -2.24, -0.07, 2.43], ["Se", -2.21, 0.06, -2.47], ["Se", 0.75, -2.69, -2.25], ["Se", 0.71, 2.71, 2.24], ["Se", -2.2, 2.88, -0.02], ["Se", -2.22, -2.91, -0.04], ["Se", 0.73, -2.87, 2.31], ["Se", 0.74, 2.88, -2.4], ["Ge", 2.19, 1.4, 3.57], ["Ge", 2.21, -1.4, -3.61], ["Ge", -0.74, 4.31, -1.22], ["Ge", -0.75, -4.32, 1.16], ["Se", 3.78, -0.03, 2.52]], "-1": [["Ge", -0.78, -1.4, -0.99], ["Ge", -0.99, 1.22, 1.05], ["Se", 1.72, -0.29, 0.87], ["Se", -2.33, -0.22, 2.41], ["Se", -2.22, -0.27, -2.51], ["Se", 0.36, 2.64, 2.35], ["Se", -2.4, 2.65, -0.2], ["Se", 0.67, 2.65, -2.37], ["Se", 0.71, -2.9, -2.1], ["Ge", 1.87, 0.9, 3.09], ["Se", -2.24, -3.07, 0.0], ["Se", 0.66, -3.22, 2.36], ["Ge", -0.87, 4.09, -1.28], ["Se", 3.67, -0.21, -2.45], ["Ge", 2.12, -1.64, -3.52], ["Se", 3.62, 2.55, 0.06]], "-3, not settled": [["Ge", 1.44, -0.77, 0.94], ["Ge", -1.18, -0.92, -1.14], ["Se", 0.36, 1.73, -0.74], ["Se", 0.26, -2.18, 2.37], ["Se", 0.35, -2.26, -2.43], ["Se", -2.51, 0.72, 2.34], ["Se", -2.62, -2.35, 0.11], ["Se", -2.59, 0.38, -2.46], ["Se", 2.92, 0.69, 2.08], ["Se", 3.18, -2.11, -0.15], ["Ge", -0.87, 2.15, -3.04], ["Se", 3.27, 0.8, -2.39], ["Ge", -4.0, -0.79, 1.23], ["Se", -2.28, 3.66, -0.1], ["Ge", 1.7, 2.1, 3.58], ["Se", 0.32, 3.74, 2.58]]}}}, "notes": {"on all the methods": ["Charges from +3 to −3 were calculated, in a supercell of 48 atoms whose images lie 11.6 Å apart. There, at one mean-value k-point, away from Γ, VASP relaxed 124 defect structures with PBEsol, and then, with r²SCAN+rVV10, the best at each charge that the defect held. A relaxation stops, often at its first step in the second functional, once it is predicted to gain under 4 meV more in the first or 8 meV in the second (16 after its first step), and that gain is counted. One that runs out of steps may have up to 50 meV left. The size correction (after Kumagai and Oba) uses a static permittivity of 9.4 to 10.5 by axis. Of the structures in PBEsol, 72 began from random places, at charges of +2, +1, 0, −1, −2 and −3, and ten of these came to no usable end. Where PBEsol left other forms near the best there, the lowest few were relaxed in r²SCAN+rVV10 too. Last, seven in PBEsol began from the best structure of a nearby charge. That stage, with its finds carried to nearby charges, lowered the first supercell's own state by 0.12 eV at −2 and 0.66 eV at −3. Since the first supercell's size can decide between close structures, one more of them, at a charge of −1, was relaxed in r²SCAN+rVV10 in a larger one too. No clearly lower state came of that.", "Only its likeliest places and some random ones were calculated, so a lower one may have been missed.", "A guest that takes a host atom's site, and leaves that atom between the others, can count as this defect too, but the search often misses such forms. The values aren't compared with those of the two as separate defects, which may cost less.", "Only the nearest neighbours are listed, so longer bonds may be left out.", "Every value leaves out spin–orbit coupling, which in r²SCAN+rVV10 narrows the host's gap by 0.06 eV (4%).", "The host was relaxed with its symmetry kept. On a coarser k-mesh that both codes took, VASP's gap with the supercell's PAW files differs from our DFT code's in HSE06 by +0.000 eV (+0.0%), and in DD-RSH-CAM by −0.019 eV (−0.7%).", "DD-RSH-CAM's share of exact exchange comes from the electronic permittivity in r²SCAN, and wasn't made self-consistent. Fitted to the screening in the random-phase approximation on r²SCAN's bands, its inverse range is 1.19 Å⁻¹.", "The search can still miss a lower structure. In 91 settled defects of a random sample, twelve further random starting structures at each charge that they held lowered the least energy at some Fermi level by over 0.1 eV in 11, in r²SCAN's first supercell. The median of those falls was 0.4 eV (17% of the gap), and the largest 1.9 eV. Counting unstable charges too, 27 of 424 states fell by over 0.1 eV. This record's values include no such further random structures.", "At a charge of −2, the stage with random starts replaced the search's earlier state, for a gain of under 0.5 eV. That earlier state didn't go on to any larger supercell or hybrid, where it could be the lower. ", "To scale any error here, 0.1 eV is 4.2% of this crystal's gap in HSE06. The tests and other runs of ours that the methods' notes cite mostly used earlier builds of the programs."], "on r²SCAN+rVV10": ["Aligned by the mean electrostatic potential, HSE06's valence-band top lies 0.28 eV below r²SCAN+rVV10's, and its conduction-band bottom 0.29 eV above r²SCAN+rVV10's, whose gap is 1.80 eV with the supercell's settings. Unless it is said below, a deep level stays put while those edges move, so its depth changes by that edge's shift.", "With r²SCAN+rVV10, VASP also relaxed the states that are stable or nearly so in a larger supercell, of 96 atoms whose images lie 15.1 Å apart, and corrected them likewise. That changed their energies by +0.04 eV at +2, −0.02 eV at +1, +0.01 eV at 0, −0.08 eV at −1, −0.01 eV at −2 and +0.03 eV at −3. The results include those changes, while the structures and the relaxation that follows a capture are the first cell's. Any other charge takes the change of the nearest one that was repeated. Counting from the valence-band top, the first cell alone gave (+1/0) at 0.80 eV; (0/−1) at 1.44 eV; (−1/−2) at 2.17 eV; (−2/−3) at 2.18 eV. Not all of that is settled.", "At a charge of −3, it has 2 Ge at 1.89 Å and 1 Se at 1.92 Å, and one Se atom has moved 1.2 Å away from it. At a charge of −1, it has 2 Ge at 1.89 Å and 1 Se at 1.95 Å, and one Se atom has moved 1.4 Å away from it. At a charge of 0, with one unpaired electron and 60% of the atoms' spin on one Se, it has 1 Se at 1.81 Å and 2 Ge at 1.91 Å, and one Se atom has moved 1.1 Å away from it. At a charge of +1, it has 1 Se at 1.81 Å and 2 Ge at 1.94 Å, and one Se atom has moved 1.2 Å away from it, and two Se have formed a bond of 2.76 Å.", "At a charge of +3 it or the atoms near it can rearrange, but the best such structure that was found misses being stable by 0.69 eV where it comes nearest: it has 1 Se at 1.81 Å and 2 Ge at 1.96 Å, and one Se atom has moved 1.3 Å away from it, and two Se have formed a bond of 2.84 Å.", "From its element at 0 K, whatever else that would form, it costs 1.03 eV less.", "At a charge of −1 the defect can capture a hole from the valence-band top, which frees 1.35 eV. The atoms then move, by 10.9 amu^½ Å in mass-weighted distance, and give 0.80 eV to phonons, so the emission peaks at 0.55 eV. Of that relaxation, 0.07 eV is the correction for the cell's size, mostly for the ions' polarisation beyond it. The motion and its forces are only those within the cell. By the forces that set off that motion, the phonons' mean energy is 21 meV, and so the Huang–Rhys factor is 38. That makes the band 0.31 eV wide at half its height in the cold, and 0.49 eV at 300 K. The two states' parabolas cross 0.09 eV up, which is the classical barrier to capture without light. Any error in HSE06's gap passes into these energies. Stiff modes rule the phonons' mean energy, so the Huang–Rhys factor is a lower bound. In our tests of an earlier version of this method in GaN, emission peaks were 0.15 to 0.9 eV too low, or 4 to 26% of its gap.", "At a charge of −3 at least one starting structure didn't settle, or moved atoms too far out for this cell, and is left out.", "At a charge of −3, but for the move of the conduction-band bottom to HSE06's, electrons are bound hardly more deeply than in the perfect crystal, if at all, and may lie on the host. So that charge isn't counted. Whether a charge more negative than −1 is stable isn't known, since that turns on an energy that this method can't give.", "These numbers aren't settled, and are only for information. With the Fermi level at the valence-band top, the formation energy came out at 6.87 eV at a charge of −2 and 9.09 eV at −3. Counted from the valence-band top, the runs put the level (−1/−3) at 2.23 eV.", "N₂ is taken as no richer than at 1000 K and 1 bar, and all else is at 0 K.", "The size correction reaches 1.6 eV in the first supercell, so the energy at a charge of +3 is less sure.", "The chemical potentials rest on energies at 0 K in r²SCAN+rVV10, by our DFT code, of the elements, the host and any competing phases, each relaxed within its symmetry and searched for lower magnetic states in small cells. Those phases were picked from lists of known and predicted crystals by earlier calculations and learned potentials' estimates, so one may have been missed. Unmeasured cells that seem to be only the host with a little of the guest weren't counted."], "on HSE06": ["Our DFT code then relaxed the perfect cell and seven of the defect's structures in HSE06, on the same lattice but without dispersion forces. The perfect cell's atoms moved by up to 0.03 Å, which gained 0.05 eV, and the defect's structures were given the same moves beforehand. The valence-band top and the gap of 2.44 eV are HSE06's by our DFT code for the crystal's own cell, whose atoms were relaxed likewise, but on a k-mesh and with its symmetry kept. That widened the gap by 0.07 eV.", "The study in r²SCAN has these doubts. At a charge of −3, but for the move of the conduction-band bottom to HSE06's, electrons are bound hardly more deeply than in the perfect crystal, if at all, and may lie on the host. So that charge isn't counted. Whether a charge more negative than −1 is stable isn't known, since that turns on an energy that this method can't give. The hybrid started only from its structures, so a level beside a charge of −3 isn't settled here either.", "At each structure's end our DFT code searched for a lower electronic state, with the net spin free. The atoms were held in that search, so it can miss a state that is lower only once they have moved. For the states that count it found none more than 0.03 eV lower.", "With r²SCAN+rVV10, VASP also relaxed the states that are stable or nearly so in a larger supercell, of 96 atoms whose images lie 15.1 Å apart, and corrected them likewise. That changed their energies by +0.04 eV at +2, −0.02 eV at +1, +0.01 eV at 0, −0.08 eV at −1, −0.01 eV at −2 and +0.03 eV at −3. HSE06 wasn't run in that cell, and its energies at those charges are given the same changes. Any other charge takes the change of the nearest one that was repeated.", "As the Fermi level rises through the gap, the defect's charge goes from +1 to 0, then −1. (+1/0) lies 0.91 eV above the valence-band top and 1.53 eV below the conduction-band bottom. (0/−1) lies 1.43 eV above the valence-band top and 1.02 eV below the conduction-band bottom.", "Counting from the valence-band top, the study from r²SCAN+rVV10's energies, in HSE06's gap of 2.38 eV on r²SCAN's structure, has (+1/0) at 0.84 eV; (0/−1) at 1.35 eV; (−1/−3) at 2.23 eV. Not all of that study's levels are settled.", "At a charge of −1, it has 2 Ge at 1.87 Å and 1 Se at 1.93 Å, and one Se atom has moved 1.4 Å away from it. At a charge of 0, with one unpaired electron and 62% of the atoms' spin on one Se, it has 1 Se at 1.80 Å and 2 Ge at 1.89 Å, and one Se atom has moved 1.1 Å away from it. At a charge of +1, it has 1 Se at 1.82 Å and 2 Ge at 1.90 Å, and one Se atom has moved 1.2 Å away from it, and two Se have formed a bond of 2.53 Å.", "At a charge of −3 it can rearrange, but the best such structure that was found misses being stable by 0.03 eV where it comes nearest: it has 2 Ge at 1.85 Å and 1 Se at 1.93 Å, and one Se atom has moved 1.3 Å away from it.", "The defect's own relaxation in HSE06 gained 0.11 eV at +3, 0.04 eV at +2, 0.11 eV at +1, 0.04 eV at 0, 0.04 eV at −1, 0.04 eV at −2 and 0.12 eV at −3.", "At a charge of −1 the defect can capture a hole from the valence-band top, which frees 1.43 eV. The atoms then move, by 10.9 amu^½ Å in mass-weighted distance, and give 0.89 eV to phonons, so the emission peaks at 0.53 eV. Of that relaxation, 0.07 eV is the correction for the cell's size, mostly for the ions' polarisation beyond it. The motion and its forces are only those within the cell. By the forces that set off that motion, the phonons' mean energy is 24 meV. That makes the band 0.35 eV wide at half its height in the cold, and 0.52 eV at 300 K. The two states' parabolas cross 0.08 eV up, which is the classical barrier to capture without light. Any error in HSE06's gap passes into these energies. Stiff modes rule the phonons' mean energy, and far softer ones the atoms' motion, so that Huang–Rhys factor can't be trusted. This hybrid's light, as it's calculated here, wasn't checked against measurement.", "At a charge of −3 at least one starting structure didn't settle, or moved atoms too far out for this cell, and is left out.", "HSE06 often makes so wide a gap too narrow, by a few tenths of an eV or, in the widest, by over 2 eV, so levels may lie further from one edge or both than is given, and one just inside the true gap may be missed.", "The search can miss holes that are trapped on separate anions, and the hybrid was given a further start for them only where its notes say so, on one choice of atoms. So a state with several holes may lie lower than any here, by some tenths of an eV or more, which would move or add levels on the valence band's side."], "on DD-RSH-CAM": ["Our DFT code then relaxed the perfect cell and seven of the defect's structures in DD-RSH-CAM, on the same lattice but without dispersion forces. The perfect cell's atoms moved by up to 0.02 Å, which gained 0.07 eV, and the defect's structures were given the same moves beforehand. The valence-band top and the gap of 2.85 eV are DD-RSH-CAM's by our DFT code for the crystal's own cell, whose atoms were relaxed likewise, but on a k-mesh and with its symmetry kept. That widened the gap by 0.09 eV. DD-RSH-CAM's share of exact exchange falls from 100% at short range to 14% at long range, which is the inverse of the crystal's electronic permittivity, and is half way between at 0.4 Å.", "The study in r²SCAN has these doubts. At a charge of −3, but for the move of the conduction-band bottom to HSE06's, electrons are bound hardly more deeply than in the perfect crystal, if at all, and may lie on the host. So that charge isn't counted. Whether a charge more negative than −1 is stable isn't known, since that turns on an energy that this method can't give. The hybrid started only from its structures, so a level beside a charge of −3 isn't settled here either.", "At each structure's end our DFT code searched for a lower electronic state, with the net spin free. The atoms were held in that search, so it can miss a state that is lower only once they have moved. For the states that count it found none more than 0.03 eV lower.", "With r²SCAN+rVV10, VASP also relaxed the states that are stable or nearly so in a larger supercell, of 96 atoms whose images lie 15.1 Å apart, and corrected them likewise. That changed their energies by +0.04 eV at +2, −0.02 eV at +1, +0.01 eV at 0, −0.08 eV at −1, −0.01 eV at −2 and +0.03 eV at −3. DD-RSH-CAM wasn't run in that cell, and its energies at those charges are given the same changes. Any other charge takes the change of the nearest one that was repeated.", "As the Fermi level rises through the gap, the defect's charge seems to go from +1 to 0, then −1, then −2, then −3. (+1/0) lies 1.07 eV above the valence-band top and 1.78 eV below the conduction-band bottom. (0/−1) lies 1.65 eV above the valence-band top and 1.20 eV below the conduction-band bottom. (−1/−2) lies 2.72 eV above the valence-band top and 0.13 eV below the conduction-band bottom. (−2/−3) isn't settled, and came out 2.76 eV above the valence-band top and 0.10 eV below the conduction-band bottom.", "Counting from the valence-band top, the study from r²SCAN+rVV10's energies, in HSE06's gap of 2.4 eV, has (+1/0) at 0.84 eV; (0/−1) at 1.35 eV; (−1/−3) at 2.23 eV. That puts (+1/0) 1.54 eV, (0/−1) 1.03 eV and (−1/−3) 0.14 eV below HSE06's conduction-band bottom. Not all of that study's levels are settled.", "At a charge of −3, it has 2 Ge at 1.84 Å and 1 Se at 1.91 Å, and one Se atom has moved 1.3 Å away from it. At a charge of −2, with one unpaired electron and 66% of the atoms' spin on one Ge and four Se, it has 2 Ge at 1.86 Å and 1 Se at 1.92 Å, and one Se atom has moved 1.3 Å away from it. At a charge of −1, it has 2 Ge at 1.86 Å and 1 Se at 1.92 Å, and one Se atom has moved 1.3 Å away from it. At a charge of 0, with one unpaired electron and 63% of the atoms' spin on one Se, it has 1 Se at 1.79 Å and 2 Ge at 1.87 Å, and one Se atom has moved 1.0 Å away from it. At a charge of +1, it has 1 Se at 1.81 Å and 2 Ge at 1.89 Å, and one Se atom has moved 1.2 Å away from it, and two Se have formed a bond of 2.52 Å.", "At a charge of +3 it can rearrange, but the best such structure that was found misses being stable by 0.63 eV where it comes nearest: it has 1 Se at 1.78 Å and 2 Ge at 1.91 to 1.96 Å, and one Se atom has moved 1.4 Å away from it, and two Se have formed a bond of 2.52 Å.", "The defect's own relaxation in DD-RSH-CAM gained 0.15 eV at +3, 0.05 eV at +2, 0.14 eV at +1, 0.04 eV at 0, 0.05 eV at −1, 0.06 eV at −2 and 0.15 eV at −3.", "At a charge of −1 the defect can capture a hole from the valence-band top, which frees 1.65 eV. The atoms then move, by 10.8 amu^½ Å in mass-weighted distance, and give 0.92 eV to phonons, so the emission peaks at 0.73 eV. Of that relaxation, 0.07 eV is the correction for the cell's size, mostly for the ions' polarisation beyond it. The motion and its forces are only those within the cell. By the forces that set off that motion, the phonons' mean energy is 26 meV. That makes the band 0.36 eV wide at half its height in the cold, and 0.53 eV at 300 K. The two states' parabolas cross 0.14 eV up, which is the classical barrier to capture without light. Any error in DD-RSH-CAM's gap passes into these energies. Stiff modes rule the phonons' mean energy, and far softer ones the atoms' motion, so that Huang–Rhys factor can't be trusted. This hybrid's light, as it's calculated here, wasn't checked against measurement.", "At a charge of −3 at least one starting structure didn't settle, or moved atoms too far out for this cell, and is left out. That near the conduction-band bottom, and at so high a charge, (−1/−2) and (−2/−3) may not lie in the gap at all, given the error of the correction for the cell's size.", "The search can miss holes that are trapped on separate anions, and the hybrid was given a further start for them only where its notes say so, on one choice of atoms. So a state with several holes may lie lower than any here, by some tenths of an eV or more, which would move or add levels on the valence band's side."]}, "run_times": ["HSE06 single point, with a search for lower states, in our DFT code, 2 runs (48 to 49 atoms): 606 to 679 s each on 8 vCPUs (AMD EPYC, Intel Xeon).", "HSE06 relaxation, with a search for lower states, in our DFT code, 10 runs (48 to 49 atoms): 354 to 8,888 s each on 8 vCPUs (AMD EPYC, Intel Xeon).", "HSE06 band edges of the host in our DFT code, 2 runs (6 atoms): 25 to 43 s each on 16 vCPUs (AMD EPYC).", "HSE06 relaxation of the host's own cell in our DFT code (6 atoms): 11 s on 8 vCPUs (AMD EPYC).", "DD-RSH-CAM single point, with a search for lower states, in our DFT code, 2 runs (48 to 49 atoms): 801 to 1,415 s each on 8 vCPUs (Intel Xeon).", "DD-RSH-CAM relaxation, with a search for lower states, in our DFT code, 10 runs (48 to 49 atoms): 592 to 5,695 s each on 8 vCPUs (AMD EPYC, Intel Xeon).", "DD-RSH-CAM band edges of the host in our DFT code, 2 runs (6 atoms): 38 to 57 s each on 16 vCPUs (AMD EPYC, Intel Xeon).", "DD-RSH-CAM relaxation of the host's own cell in our DFT code (6 atoms): 17 s on 8 vCPUs (AMD EPYC).", "HSE06 single point of a reference in our DFT code (2 atoms): 8 s on 8 vCPUs (AMD EPYC).", "r²SCAN+rVV10 single point, with a search for lower states, in our DFT code, 5 runs (48 to 49 atoms): 71 to 113 s each on 8 vCPUs (AMD EPYC, Intel Xeon).", "r²SCAN+rVV10 single point of a reference in our DFT code (2 atoms): 3 s on 8 vCPUs (AMD EPYC).", "G₀W₀ of the host in our DFT code (6 atoms): 12 s on 16 vCPUs (AMD EPYC).", "G₀W₀ of a doped supercell in our DFT code, 3 runs (49 atoms): 56 to 300 s each on 16 vCPUs (AMD EPYC, Intel Xeon)."]}